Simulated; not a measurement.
{"formula": "Ni6OF11", "space_group": "Cm", "property": "magnetic ground state among collinear orders", "method": {"name": "r²SCAN+U (U = 2.4 eV on Ni)", "program": "dft", "known_error": "On oxides and halides with a U in our tests, it told rightly whether a magnet has a net moment or is an antiferromagnet in 158 of 184, missed measured ordered moments by 0.3 μB on average, and gave an order to 10 of 11 that really have none. Its competing phases and elements may have used any of our builds. Put on one zero, their energies agreed within 0.13 meV per atom in nine of ten, but about one magnetic run in fifty ended in another state."}, "notes": ["The moments are spins alone, and a site's is that within a sphere whose radius is about 0.4 of its atom's shortest bond.", "A label such as Ni1 counts that element's sites, in the structure's order.", "In our tests on five chlorides and bromides, the gap in r²SCAN with a U was up to 1.5 eV too narrow. We have tested no fluoride, whose gap may be several eV too narrow."], "caution": "Some of these results are doubtful; see the notes after them.", "values": {"magnetic_order": "antiferromagnetic", "kind_of_order_is_decided_in_this_method": true, "net_moment_μB_per_formula_unit": 0.0, "site_moments_μB": {"Ni1": [1.78, -1.78], "Ni2": [1.79, -1.79], "Ni3": [1.78, -1.78], "Ni4": [1.74, -1.74], "Ni5": [1.75, -1.75], "Ni6": [1.75, -1.75], "O": [0.79, -0.79], "F1": [0.04, -0.04], "F4": [0.03, -0.03], "F6": [0.03, -0.03], "F7": [0.04, -0.04]}, "list_of_orders": [{"order": "the ground state's order (spins opposed in none of the Ni1–Ni3 pairs at 2.99 Å, none of the Ni4–Ni5 pairs at 3.06 Å, none of the Ni2–Ni4 pairs at 3.07 Å, all of the Ni2–Ni5 pairs at 3.09 Å, none of the Ni5–Ni6 pairs at 3.60 Å, all at 3.63 Å, all of the Ni4–Ni6 pairs at 3.64 Å and all of the Ni1–Ni4 pairs at 3.64 Å)", "energy_meV_per_magnetic_atom": -18.0}, {"order": "spins opposed in none of the Ni1–Ni3 pairs at 2.99 Å, none of the Ni4–Ni5 pairs at 3.06 Å, all of the Ni2–Ni4 pairs at 3.07 Å, all of the Ni2–Ni5 pairs at 3.09 Å, all of the Ni5–Ni6 pairs at 3.60 Å, all at 3.63 Å, all of the Ni4–Ni6 pairs at 3.64 Å and all of the Ni1–Ni4 pairs at 3.64 Å", "energy_meV_per_magnetic_atom": -15.4}, {"order": "spins opposed in none of the Ni1–Ni3 pairs at 2.99 Å, none of the Ni4–Ni5 pairs at 3.06 Å, all of the Ni2–Ni4 pairs at 3.07 Å, all of the Ni2–Ni5 pairs at 3.09 Å, none of the Ni5–Ni6 pairs at 3.60 Å, none at 3.63 Å, none of the Ni4–Ni6 pairs at 3.64 Å and all of the Ni1–Ni4 pairs at 3.64 Å", "energy_meV_per_magnetic_atom": -14.5}, {"order": "parallel spins", "energy_meV_per_magnetic_atom": 0}, {"order": "spins opposed in all of the Ni1–Ni3 pairs at 2.99 Å, none of the Ni4–Ni5 pairs at 3.06 Å, all of the Ni2–Ni4 pairs at 3.07 Å, all of the Ni2–Ni5 pairs at 3.09 Å, none of the Ni5–Ni6 pairs at 3.60 Å, none at 3.63 Å, 2/3 of the Ni4–Ni6 pairs at 3.64 Å and none of the Ni1–Ni4 pairs at 3.64 Å", "energy_meV_per_magnetic_atom": 2.8}]}, "structure": {"cell": {"a": 8.975, "b": 6.62, "c": 7.227, "beta": 111.82}, "sites": [["Ni", "2a", 0, 0, 0], ["Ni", "2a", 0.0019, 0, 0.4866], ["Ni", "2a", 0.3234, 0, 0.3275], ["Ni", "2a", 0.3318, 0, 0.8248], ["Ni", "2a", 0.6631, 0, 0.1583], ["Ni", "2a", 0.6675, 0, 0.6576], ["O", "2a", 0.0978, 0, 0.2887], ["F", "2a", 0.2317, 0, 0.0268], ["F", "2a", 0.4349, 0, 0.6249], ["F", "2a", 0.5578, 0, 0.3582], ["F", "2a", 0.7655, 0, 0.9564], ["F", "2a", 0.9021, 0, 0.6958], ["F", "4b", 0.1662, 0.1979, 0.6577], ["F", "4b", 0.3288, 0.3038, 0.3269], ["F", "4b", 0.4981, 0.1974, 0.9911]], "relaxed_in": "r²SCAN+U (U = 2.4 eV on Ni)", "starting_structure": "a calculated one from the Materials Project"}, "ground_state": {"method": "r²SCAN+U", "program": "dft", "energy_above_hull_meV_per_atom": 34}, "notes_on_the_results": {"notes": ["By their coarse meshes of k-points, the list's energies can be several meV off.", "Spins are parallel out to 3.06 Å, and opposed in all of the Ni2–Ni5 pairs at 3.08 Å and in none of the Ni1–Ni6 pairs at 3.09 Å.", "This is the lowest state found from 46 collinear starts. The list's distances and energies, per Ni, are from rougher runs with fewer k-points, on the structure relaxed from parallel spins. With the two compared states relaxed and with the full k-points, this state lies 18.3 meV per Ni below parallel spins. The list leaves out further states, from −14.4 up."]}}